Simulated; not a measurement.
{"series": "Capture at the (+1/0) level of Zn_In in bixbyite In₂O₃, alone and with a neighbouring defect", "what_changes": "the neighbour", "about": "These values are gathered from the members' own records, and the series may have further members that aren't given here. A pair of members is compared in the methods that have both. The methods disagree on it if two put it in opposite orders, each by more than any stated margin, and it's otherwise too close to tell if one is within that margin. Signs are counted likewise. A percentage is null where the mean size is within the margin. Agreement between methods doesn't show that they're right.", "quantities": [{"quantity": "the level above the valence band, in eV", "methods_and_checks": ["DFT, in supercells of 120 to 224 sites, with the screened hybrid HSE06, r²SCAN with 1/ε∞ of exact exchange (DD-r²SCAN), the middle-range hybrid HISS and plain r²SCAN. Each has its own band edges and its own curves, along the line between the two charges' minima. A small v is a vacancy. HSE06's levels passed their lab check, missing 55 measured ones, mostly in Si, Ge and GaN, by 0.13 eV on average (10% of the gap), while HISS's and r²SCAN's failed it. HSE06's differences within a host missed by 0.14 eV, nearly their own mean size, its only three in oxides were about 0.4 eV too shallow, and no gate oxide or silicon nitride was checked."], "members": [{"member": "Zn_In", "note": "It lies on site 2 of In's 2 kinds (6 O at a mean 2.19 Å in the crystal). Its own record has further notes. It's outside the gap in r²SCAN. The search for starts, in HSE06 or r²SCAN, met a state well under its own lowest Zn_In(+1), at this charge or another, in which the host had rearranged further or another defect had formed. That state wasn't taken as a start. The search for starts, in HSE06 or r²SCAN, met a state well under its own lowest Zn_In(0), at this charge or another, in which the host had rearranged further or another defect had formed. That state wasn't taken as a start.", "HSE06": 0.53, "DD-r²SCAN": 1.06, "HISS": 1.02}, {"member": "Zn_In–v_In", "note": "It lies on site 1 of In's 2 kinds (6 O at a mean 2.18 Å in the crystal) and site 2 of In's 2 kinds (6 O at a mean 2.19 Å in the crystal). Its own record has further notes. The search for starts, in HSE06 or r²SCAN, met a state well under its own lowest Zn_In–v_In(+1), at this charge or another, in which the host had rearranged further or another defect had formed. That state wasn't taken as a start.", "HSE06": 0.77, "DD-r²SCAN": 1.34, "HISS": 1.29}, {"member": "N_O–Zn_In", "note": "It lies on site 2 of In's 2 kinds (6 O at a mean 2.19 Å in the crystal). 0 is never the stable charge. Its own record has further notes. It's outside the gap in r²SCAN.", "HSE06": 2.45, "DD-r²SCAN": 3.01, "HISS": 3.06, "r²SCAN": 1.67}, {"member": "F_O–Zn_In", "note": "It lies on site 2 of In's 2 kinds (6 O at a mean 2.19 Å in the crystal). Its own record has further notes.", "HSE06": 0.5, "DD-r²SCAN": 0.97, "HISS": 0.89}, {"member": "Mg_In–Zn_In", "note": "It lies on site 2 of In's 2 kinds (6 O at a mean 2.19 Å in the crystal) and site 2 of In's 2 kinds (6 O at a mean 2.19 Å in the crystal).", "HSE06": 0.6, "DD-r²SCAN": 1.14, "HISS": 1.1}, {"member": "Al_In–Zn_In", "note": "It lies on site 1 of In's 2 kinds (6 O at a mean 2.18 Å in the crystal) and site 2 of In's 2 kinds (6 O at a mean 2.19 Å in the crystal). Its own record has further notes. The search for starts, in HSE06 or r²SCAN, met a state well under its own lowest Al_In–Zn_In(+1), at this charge or another, in which the host had rearranged further or another defect had formed. That state wasn't taken as a start.", "HSE06": 0.65, "DD-r²SCAN": 1.22, "HISS": 1.19}, {"member": "Si_In–Zn_In", "note": "It lies on site 2 of In's 2 kinds (6 O at a mean 2.19 Å in the crystal) and site 2 of In's 2 kinds (6 O at a mean 2.19 Å in the crystal). Its own record has further notes.", "HSE06": 0.96, "DD-r²SCAN": 1.46, "HISS": 1.37, "r²SCAN": 0.32}, {"member": "Ti_In–Zn_In", "note": "It lies on site 2 of In's 2 kinds (6 O at a mean 2.19 Å in the crystal) and site 2 of In's 2 kinds (6 O at a mean 2.19 Å in the crystal). Its own record has further notes. The search for starts, in HSE06 or r²SCAN, met a state well under its own lowest Ti_In–Zn_In(+1), at this charge or another, in which the host had rearranged further or another defect had formed. That state wasn't taken as a start.", "HSE06": 0.63, "DD-r²SCAN": 1.18, "HISS": 1.14}, {"member": "Zn_In–Zn_In", "note": "It lies on site 2 of In's 2 kinds (6 O at a mean 2.19 Å in the crystal) and site 2 of In's 2 kinds (6 O at a mean 2.19 Å in the crystal). Its own record has further notes. The search for starts, in HSE06 or r²SCAN, met a state well under its own lowest Zn_In–Zn_In(+1), at this charge or another, in which the host had rearranged further or another defect had formed. That state wasn't taken as a start.", "HSE06": 0.61, "DD-r²SCAN": 1.13, "HISS": 1.09}, {"member": "Ga_In–Zn_In", "note": "It lies on site 1 of In's 2 kinds (6 O at a mean 2.18 Å in the crystal) and site 2 of In's 2 kinds (6 O at a mean 2.19 Å in the crystal). Its own record has further notes. The search for starts, in HSE06 or r²SCAN, met a state well under its own lowest Ga_In–Zn_In(+1), at this charge or another, in which the host had rearranged further or another defect had formed. That state wasn't taken as a start. The search for starts, in HSE06 or r²SCAN, met a state well under its own lowest Ga_In–Zn_In(0), at this charge or another, in which the host had rearranged further or another defect had formed. That state wasn't taken as a start.", "HSE06": 0.52, "DD-r²SCAN": 1.09, "HISS": 1.06}, {"member": "Ge_In–Zn_In", "note": "It lies on site 1 of In's 2 kinds (6 O at a mean 2.18 Å in the crystal) and site 2 of In's 2 kinds (6 O at a mean 2.19 Å in the crystal). Its own record has further notes. The search for starts, in HSE06 or r²SCAN, met a state well under its own lowest Ge_In–Zn_In(+1), at this charge or another, in which the host had rearranged further or another defect had formed. That state wasn't taken as a start.", "HSE06": 0.52, "DD-r²SCAN": 1.04, "HISS": 0.97}, {"member": "Sn_In–Zn_In", "note": "It lies on site 1 of In's 2 kinds (6 O at a mean 2.18 Å in the crystal) and site 2 of In's 2 kinds (6 O at a mean 2.19 Å in the crystal). Its own record has further notes. The search for starts, in HSE06 or r²SCAN, met a state well under its own lowest Sn_In–Zn_In(+1), at this charge or another, in which the host had rearranged further or another defect had formed. That state wasn't taken as a start.", "HSE06": 0.5, "DD-r²SCAN": 1.01, "HISS": 0.93}, {"member": "Hf_In–Zn_In", "note": "It lies on site 2 of In's 2 kinds (6 O at a mean 2.19 Å in the crystal) and site 2 of In's 2 kinds (6 O at a mean 2.19 Å in the crystal). Its own record has further notes. The search for starts, in HSE06 or r²SCAN, met a state well under its own lowest Hf_In–Zn_In(+1), at this charge or another, in which the host had rearranged further or another defect had formed. That state wasn't taken as a start.", "HSE06": 0.47, "DD-r²SCAN": 0.98, "HISS": 0.92}]}, {"quantity": "the mean of the two charges' relaxation energies, in eV", "methods_and_checks": ["DFT, in supercells of 120 to 224 sites, with the screened hybrid HSE06, r²SCAN with 1/ε∞ of exact exchange (DD-r²SCAN), the middle-range hybrid HISS and plain r²SCAN. Each has its own band edges and its own curves, along the line between the two charges' minima. A small v is a vacancy. These missed their lab check: 20 in HSE06, mostly in GaN, were too large by 0.17 eV on average (53% of their mean), as an offset and not a factor, though changes within a host were good to 28%."], "members": [{"member": "Zn_In", "note": "It lies on site 2 of In's 2 kinds (6 O at a mean 2.19 Å in the crystal). Its own record has further notes.", "HSE06": 0.9, "DD-r²SCAN": 1.07, "HISS": 1.22}, {"member": "Zn_In–v_In", "note": "It lies on site 1 of In's 2 kinds (6 O at a mean 2.18 Å in the crystal) and site 2 of In's 2 kinds (6 O at a mean 2.19 Å in the crystal). Its own record has further notes.", "HSE06": 0.92, "DD-r²SCAN": 1.09, "HISS": 1.22}, {"member": "N_O–Zn_In", "note": "It lies on site 2 of In's 2 kinds (6 O at a mean 2.19 Å in the crystal). 0 is never the stable charge. Its own record has further notes. r²SCAN's rests on an extended curve.", "HSE06": 1.27, "DD-r²SCAN": 1.39, "HISS": 1.52, "r²SCAN": 1.04}, {"member": "F_O–Zn_In", "note": "It lies on site 2 of In's 2 kinds (6 O at a mean 2.19 Å in the crystal). Its own record has further notes. r²SCAN's rests on an extended curve.", "HSE06": 0.81, "DD-r²SCAN": 1.06, "HISS": 1.22, "r²SCAN": 0.48}, {"member": "Mg_In–Zn_In", "note": "It lies on site 2 of In's 2 kinds (6 O at a mean 2.19 Å in the crystal) and site 2 of In's 2 kinds (6 O at a mean 2.19 Å in the crystal).", "HSE06": 0.9, "DD-r²SCAN": 1.07, "HISS": 1.22}, {"member": "Al_In–Zn_In", "note": "It lies on site 1 of In's 2 kinds (6 O at a mean 2.18 Å in the crystal) and site 2 of In's 2 kinds (6 O at a mean 2.19 Å in the crystal). Its own record has further notes.", "HSE06": 0.94, "DD-r²SCAN": 1.16, "HISS": 1.34}, {"member": "Si_In–Zn_In", "note": "It lies on site 2 of In's 2 kinds (6 O at a mean 2.19 Å in the crystal) and site 2 of In's 2 kinds (6 O at a mean 2.19 Å in the crystal). Its own record has further notes. r²SCAN's rests on an extended curve.", "HSE06": 1.3, "DD-r²SCAN": 1.37, "HISS": 1.43, "r²SCAN": 0.92}, {"member": "Ti_In–Zn_In", "note": "It lies on site 2 of In's 2 kinds (6 O at a mean 2.19 Å in the crystal) and site 2 of In's 2 kinds (6 O at a mean 2.19 Å in the crystal). Its own record has further notes.", "HSE06": 0.94, "DD-r²SCAN": 1.1, "HISS": 1.24}, {"member": "Zn_In–Zn_In", "note": "It lies on site 2 of In's 2 kinds (6 O at a mean 2.19 Å in the crystal) and site 2 of In's 2 kinds (6 O at a mean 2.19 Å in the crystal). Its own record has further notes.", "HSE06": 0.89, "DD-r²SCAN": 1.06, "HISS": 1.22}, {"member": "Ga_In–Zn_In", "note": "It lies on site 1 of In's 2 kinds (6 O at a mean 2.18 Å in the crystal) and site 2 of In's 2 kinds (6 O at a mean 2.19 Å in the crystal). Its own record has further notes. HSE06's rests on an extended curve.", "HSE06": 1.01, "DD-r²SCAN": 1.11, "HISS": 1.34}, {"member": "Ge_In–Zn_In", "note": "It lies on site 1 of In's 2 kinds (6 O at a mean 2.18 Å in the crystal) and site 2 of In's 2 kinds (6 O at a mean 2.19 Å in the crystal). Its own record has further notes. r²SCAN's rests on an extended curve.", "HSE06": 0.87, "DD-r²SCAN": 1.09, "HISS": 1.28, "r²SCAN": 0.48}, {"member": "Sn_In–Zn_In", "note": "It lies on site 1 of In's 2 kinds (6 O at a mean 2.18 Å in the crystal) and site 2 of In's 2 kinds (6 O at a mean 2.19 Å in the crystal). Its own record has further notes. r²SCAN's rests on an extended curve.", "HSE06": 0.85, "DD-r²SCAN": 1.08, "HISS": 1.27, "r²SCAN": 0.47}, {"member": "Hf_In–Zn_In", "note": "It lies on site 2 of In's 2 kinds (6 O at a mean 2.19 Å in the crystal) and site 2 of In's 2 kinds (6 O at a mean 2.19 Å in the crystal). Its own record has further notes. r²SCAN's rests on an extended curve.", "HSE06": 0.83, "DD-r²SCAN": 1.07, "HISS": 1.25, "r²SCAN": 0.44}], "agreement": {"margin": 0.03, "all methods": {"on_each_member's_sign": {"agree": 13, "disagree": 0}, "on_each_pair's_order": {"agree": 34, "disagree": 7, "too_close_to_tell": 37}}, "DD-r²SCAN against HSE06": {"on_each_member's_sign": {"agree": 13, "disagree": 0}, "on_each_pair's_order": {"agree": 36, "disagree": 1, "too_close_to_tell": 41}, "mean_difference": 0.176, "mean_absolute_difference_as_percent_of_the_mean_size": 18.4, "mean_absolute_difference_in_changes_between_members_as_percent_of_their_mean_size": 40.9}, "HISS against HSE06": {"on_each_member's_sign": {"agree": 13, "disagree": 0}, "on_each_pair's_order": {"agree": 40, "disagree": 6, "too_close_to_tell": 32}, "mean_difference": 0.334, "mean_absolute_difference_as_percent_of_the_mean_size": 34.9, "mean_absolute_difference_in_changes_between_members_as_percent_of_their_mean_size": 57.8}, "r²SCAN against HSE06": {"on_each_member's_sign": {"agree": 6, "disagree": 0}, "on_each_pair's_order": {"agree": 9, "disagree": 0, "too_close_to_tell": 6}, "mean_absolute_difference_as_percent_of_the_mean_size": 35.4, "mean_absolute_difference_in_changes_between_members_as_percent_of_their_mean_size": 25.9}}}, {"quantity": "the classical barrier to capturing an electron, in eV, where the level is in the gap and the curves give one under 2.5", "methods_and_checks": ["DFT, in supercells of 120 to 224 sites, with the screened hybrid HSE06, r²SCAN with 1/ε∞ of exact exchange (DD-r²SCAN), the middle-range hybrid HISS and plain r²SCAN. Each has its own band edges and its own curves, along the line between the two charges' minima. A small v is a vacancy. These missed their lab check: half of 16 in HSE06 were 0.12 to 2.3 eV where the measured activation energy is under 0.09, so a high one doesn't show that the real capture is slow."], "members": [{"member": "Zn_In", "note": "It lies on site 2 of In's 2 kinds (6 O at a mean 2.19 Å in the crystal). Its own record has further notes. HSE06's, DD-r²SCAN's and HISS's rest on an extended curve."}, {"member": "Zn_In–v_In", "note": "It lies on site 1 of In's 2 kinds (6 O at a mean 2.18 Å in the crystal) and site 2 of In's 2 kinds (6 O at a mean 2.19 Å in the crystal). Its own record has further notes. DD-r²SCAN's rests on an extended curve."}, {"member": "N_O–Zn_In", "note": "It lies on site 2 of In's 2 kinds (6 O at a mean 2.19 Å in the crystal). 0 is never the stable charge. Its own record has further notes."}, {"member": "F_O–Zn_In", "note": "It lies on site 2 of In's 2 kinds (6 O at a mean 2.19 Å in the crystal). Its own record has further notes."}, {"member": "Mg_In–Zn_In", "note": "It lies on site 2 of In's 2 kinds (6 O at a mean 2.19 Å in the crystal) and site 2 of In's 2 kinds (6 O at a mean 2.19 Å in the crystal)."}, {"member": "Al_In–Zn_In", "note": "It lies on site 1 of In's 2 kinds (6 O at a mean 2.18 Å in the crystal) and site 2 of In's 2 kinds (6 O at a mean 2.19 Å in the crystal). Its own record has further notes. HSE06's, DD-r²SCAN's and HISS's rest on an extended curve."}, {"member": "Si_In–Zn_In", "note": "It lies on site 2 of In's 2 kinds (6 O at a mean 2.19 Å in the crystal) and site 2 of In's 2 kinds (6 O at a mean 2.19 Å in the crystal). Its own record has further notes. r²SCAN's rests on an extended curve.", "HSE06": 0.0, "DD-r²SCAN": 0.03, "HISS": 0.04, "r²SCAN": 0.0}, {"member": "Ti_In–Zn_In", "note": "It lies on site 2 of In's 2 kinds (6 O at a mean 2.19 Å in the crystal) and site 2 of In's 2 kinds (6 O at a mean 2.19 Å in the crystal). Its own record has further notes."}, {"member": "Zn_In–Zn_In", "note": "It lies on site 2 of In's 2 kinds (6 O at a mean 2.19 Å in the crystal) and site 2 of In's 2 kinds (6 O at a mean 2.19 Å in the crystal). Its own record has further notes."}, {"member": "Ga_In–Zn_In", "note": "It lies on site 1 of In's 2 kinds (6 O at a mean 2.18 Å in the crystal) and site 2 of In's 2 kinds (6 O at a mean 2.19 Å in the crystal). Its own record has further notes. HSE06's, DD-r²SCAN's and HISS's rest on an extended curve."}, {"member": "Ge_In–Zn_In", "note": "It lies on site 1 of In's 2 kinds (6 O at a mean 2.18 Å in the crystal) and site 2 of In's 2 kinds (6 O at a mean 2.19 Å in the crystal). Its own record has further notes."}, {"member": "Sn_In–Zn_In", "note": "It lies on site 1 of In's 2 kinds (6 O at a mean 2.18 Å in the crystal) and site 2 of In's 2 kinds (6 O at a mean 2.19 Å in the crystal). Its own record has further notes."}, {"member": "Hf_In–Zn_In", "note": "It lies on site 2 of In's 2 kinds (6 O at a mean 2.19 Å in the crystal) and site 2 of In's 2 kinds (6 O at a mean 2.19 Å in the crystal). Its own record has further notes."}]}, {"quantity": "the classical barrier to capturing a hole, in eV, where the level is in the gap and the curves give one under 2.5", "methods_and_checks": ["DFT, in supercells of 120 to 224 sites, with the screened hybrid HSE06, r²SCAN with 1/ε∞ of exact exchange (DD-r²SCAN), the middle-range hybrid HISS and plain r²SCAN. Each has its own band edges and its own curves, along the line between the two charges' minima. A small v is a vacancy. These missed their lab check: half of 16 in HSE06 were 0.12 to 2.3 eV where the measured activation energy is under 0.09, so a high one doesn't show that the real capture is slow."], "members": [{"member": "Zn_In", "note": "It lies on site 2 of In's 2 kinds (6 O at a mean 2.19 Å in the crystal). Its own record has further notes. HISS's rests on an extended curve. In DD-r²SCAN the carrier moves to other atoms on the way to the valence band, and the curves follow it.", "HSE06": 0.01, "DD-r²SCAN": 0.03, "HISS": 0.01}, {"member": "Zn_In–v_In", "note": "It lies on site 1 of In's 2 kinds (6 O at a mean 2.18 Å in the crystal) and site 2 of In's 2 kinds (6 O at a mean 2.19 Å in the crystal). Its own record has further notes. HSE06's, DD-r²SCAN's and HISS's rest on an extended curve.", "HSE06": 0.0, "DD-r²SCAN": 0.02, "HISS": 0.0}, {"member": "N_O–Zn_In", "note": "It lies on site 2 of In's 2 kinds (6 O at a mean 2.19 Å in the crystal). 0 is never the stable charge. Its own record has further notes. DD-r²SCAN's and HISS's rest on an extended curve."}, {"member": "F_O–Zn_In", "note": "It lies on site 2 of In's 2 kinds (6 O at a mean 2.19 Å in the crystal). Its own record has further notes. r²SCAN's rests on an extended curve. In DD-r²SCAN the carrier moves to other atoms on the way to the valence band, and the curves follow it.", "HSE06": 0.01, "DD-r²SCAN": 0.04, "HISS": 0.0, "r²SCAN": 0.03}, {"member": "Mg_In–Zn_In", "note": "It lies on site 2 of In's 2 kinds (6 O at a mean 2.19 Å in the crystal) and site 2 of In's 2 kinds (6 O at a mean 2.19 Å in the crystal). DD-r²SCAN's and HISS's rest on an extended curve.", "HSE06": 0.0, "DD-r²SCAN": 0.01, "HISS": 0.0}, {"member": "Al_In–Zn_In", "note": "It lies on site 1 of In's 2 kinds (6 O at a mean 2.18 Å in the crystal) and site 2 of In's 2 kinds (6 O at a mean 2.19 Å in the crystal). Its own record has further notes. HSE06's and DD-r²SCAN's rest on an extended curve.", "HSE06": 0.02, "DD-r²SCAN": 0.0, "HISS": 0.0}, {"member": "Si_In–Zn_In", "note": "It lies on site 2 of In's 2 kinds (6 O at a mean 2.19 Å in the crystal) and site 2 of In's 2 kinds (6 O at a mean 2.19 Å in the crystal). Its own record has further notes. HSE06's, DD-r²SCAN's, HISS's and r²SCAN's rest on an extended curve.", "HSE06": 0.01, "DD-r²SCAN": 0.03, "HISS": 0.0, "r²SCAN": 0.04}, {"member": "Ti_In–Zn_In", "note": "It lies on site 2 of In's 2 kinds (6 O at a mean 2.19 Å in the crystal) and site 2 of In's 2 kinds (6 O at a mean 2.19 Å in the crystal). Its own record has further notes. HSE06's, DD-r²SCAN's and HISS's rest on an extended curve.", "HSE06": 0.01, "DD-r²SCAN": 0.01, "HISS": 0.0}, {"member": "Zn_In–Zn_In", "note": "It lies on site 2 of In's 2 kinds (6 O at a mean 2.19 Å in the crystal) and site 2 of In's 2 kinds (6 O at a mean 2.19 Å in the crystal). Its own record has further notes. HSE06's, DD-r²SCAN's and HISS's rest on an extended curve.", "HSE06": 0.01, "DD-r²SCAN": 0.01, "HISS": 0.0}, {"member": "Ga_In–Zn_In", "note": "It lies on site 1 of In's 2 kinds (6 O at a mean 2.18 Å in the crystal) and site 2 of In's 2 kinds (6 O at a mean 2.19 Å in the crystal). Its own record has further notes. HSE06's, DD-r²SCAN's and HISS's rest on an extended curve.", "HSE06": 0.05, "DD-r²SCAN": 0.0, "HISS": 0.01}, {"member": "Ge_In–Zn_In", "note": "It lies on site 1 of In's 2 kinds (6 O at a mean 2.18 Å in the crystal) and site 2 of In's 2 kinds (6 O at a mean 2.19 Å in the crystal). Its own record has further notes. DD-r²SCAN's and r²SCAN's rest on an extended curve.", "HSE06": 0.01, "DD-r²SCAN": 0.03, "HISS": 0.0, "r²SCAN": 0.04}, {"member": "Sn_In–Zn_In", "note": "It lies on site 1 of In's 2 kinds (6 O at a mean 2.18 Å in the crystal) and site 2 of In's 2 kinds (6 O at a mean 2.19 Å in the crystal). Its own record has further notes. DD-r²SCAN's, HISS's and r²SCAN's rest on an extended curve.", "HSE06": 0.01, "DD-r²SCAN": 0.03, "HISS": 0.01, "r²SCAN": 0.04}, {"member": "Hf_In–Zn_In", "note": "It lies on site 2 of In's 2 kinds (6 O at a mean 2.19 Å in the crystal) and site 2 of In's 2 kinds (6 O at a mean 2.19 Å in the crystal). Its own record has further notes. DD-r²SCAN's, HISS's and r²SCAN's rest on an extended curve.", "HSE06": 0.01, "DD-r²SCAN": 0.04, "HISS": 0.03, "r²SCAN": 0.03}]}]}